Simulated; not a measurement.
{"formula": "Ce3GaBr3", "space_group": "Pm-3m", "property": "plasma frequency and Fermi velocity", "method": {"name": "r²SCAN+rVV10", "program": "The DFT code and BoltzTraP2 26.3.1", "known_error": "In our tests on 28 metals, its plasma frequencies missed the measured ones by 13% in the median and were mostly too high, most of all in the magnets Fe and FeSn, at 1.7 and 2.6 times the measured."}, "notes": ["BoltzTraP2 interpolated the bands from 16388 irreducible k-points. The sums over the Fermi surface are at 300 K, without spin–orbit coupling, averaged over magnetic domains. The plasma frequency is Drude's, unscreened. All electrons are taken to have one mean free path λ, which isn't calculated. Correlations that make electrons heavier are left out.", "These are the figures of the magnetic order that is given, and can change much with that order.", "Where Ce's 4f states lie at the Fermi level, their correlation can make the real velocity and plasma frequency far lower.", "The remaining notes are on the crystal's structure and ground state.", "r²SCAN leaves the 4f electron of trivalent Ce at the Fermi level, which can make an insulator a metal. A partly filled 4f shell has several states in r²SCAN, and a calculation can end in one that is up to 0.1 eV per atom above the lowest.", "Without a U, r²SCAN+rVV10 can turn an insulating oxide or halide with moments into a metal.", "r²SCAN+rVV10 can give a metal moments that are too large, or that the real one lacks, and can choose the wrong order."], "caution": "Some of these results are doubtful; see the notes after them.", "structure": {"cell": {"a": 6.044}, "sites": [["Ce", "3c", 0, 0.5, 0.5], ["Ga", "1b", 0.5, 0.5, 0.5], ["Br", "3d", 0.5, 0, 0]], "relaxed_in": "r²SCAN+rVV10", "starting_structure": "a measured one from the Crystallography Open Database"}, "values": {"plasma_frequency_eV": 1.76, "rms_fermi_velocity_1e5_m_per_s": 2.69, "resistivity_times_mean_free_path_1e-16_ohm_m2": 47.2}, "ground_state": {"method": "r²SCAN+rVV10", "program": "dft", "energy_above_hull_meV_per_atom": 0, "magnetic_order": "antiferromagnetic", "kind_of_order_is_decided_in_this_method": false}, "notes_on_the_results": {"notes": ["Those differ slightly, which adds to the error of any difference between the runs, and can by itself fail a check.", "On their own k-mesh, these sums have 0.52 states per eV and atom at the Fermi level.", "The remaining notes are on the crystal's structure and ground state.", "The magnetic order is undecided, since the lowest states are too close to rank with confidence."]}, "run_times": {"this_property": ["r²SCAN+rVV10 single point with band energies, with its SCF unconverged, 18 runs (14 atoms, 6×6×6 k-mesh, spin-polarised): from 11 min (bands at 112 k-points) to 26 min (bands at 320 k-points) on 16 vCPUs (AMD EPYC), summing to 5.9 h.", "r²SCAN+rVV10 single point with band energies, 5 runs (14 atoms, 6×6×6 k-mesh, spin-polarised): from 82 min (bands at 112 k-points) to 1.8 h (bands at 844 k-points) on 32 vCPUs (AMD EPYC), summing to 7.9 h.", "r²SCAN+rVV10 single point with band energies, 8 runs (14 atoms, 6×6×6 k-mesh, spin-polarised): from 40 min (bands at 112 k-points) to 55 min (bands at 260 k-points) on 16 vCPUs (AMD EPYC), summing to 6.4 h.", "BoltzTraP2, band interpolation and Boltzmann transport, 4 runs (14 atoms, 22 bands): from 4 s (112 irreducible k-points) to 16 s (1,688 irreducible k-points) on 4 vCPUs, summing to 34 s.", "BoltzTraP2, band interpolation and Boltzmann transport, 2 runs (14 atoms, 22 bands): 1.9 min (5,328 irreducible k-points) and 17 min (16,388 irreducible k-points) on 32 vCPUs.", "r²SCAN+rVV10 single point with band energies, 26 runs (14 atoms, 6×6×6 k-mesh, spin-polarised): from 4.2 min (bands at 320 k-points) to 6.6 min (bands at 911 k-points) on 16 vCPUs (AMD EPYC), summing to 2.3 h.", "Together these used 497 vCPU-hours."]}}